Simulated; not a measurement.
{"material": "amorphous SiO₂/largely crystalline HfO₂ with an oxide layer of 75% Ca and 25% P", "family": "dipole layers between amorphous silica and largely crystalline hafnia", "design": {"dopant": "P", "codopant": "Ca", "share": 75}, "added_cations_1e14_per_cm2": {"Ca": 5.44, "P": 1.81}, "method": "Learned potentials made this structure. NEP89 quenched the two films, and PET-MAD relaxed them, and then, with every mass set to 25 u, melted the middle of the stack at 5000 K, held it at 3200 K for 4.5 ps, cooled it to 1400 K in 9 ps and then to 100 K, and relaxed it. r²SCAN at 500 eV (PAW, Γ point, dipole correction) then relaxed it for up to 12 steps, towards 0.12 eV/Å. Atoms tagged 0 stayed where the potentials put them, and those tagged 2 moved as one body. The undoped stacks' and crystalline oxides' values were calculated beforehand in the DFT code, with the same PAW files. A threshold shift is the vacuum step of a blank, which is the same stack with a layer of HfO₂, less this stack's. In trials with P alone, no chain of bonds joined the silica to the hafnia in 3 of 16 cells. The shift of such a cell is that of two separate faces with the oxide between them, and not of a bonded gate stack.", "check_against_measurements": "This method missed its check: for six elements, differences between mean shifts were 0.32 V off, where 0.25 was allowed and predicting no change gives 0.44. That supports a large change's direction, and not its size. The other quantities are unchecked. No measured shift was compared for Ca. No measured shift was compared for P.", "limits": "There is no silicon channel, gate metal or fixed charge, and the layer was put at the interface by hand. The potentials have no explicit long-range electrostatics. PET-MAD's energies favour large dipoles more than r²SCAN's do, so it probably exaggerates differences between layers. The slab's free faces can set its gap. The melt's height is fixed by an assumed volume for each oxide, which the added thickness mostly repeats.", "note": "This is one small glass. Its step scatters from glass to glass by 0.6 to 1.2 V, depending on the layer, so only the mean of many is a prediction. A state's shares are as the DFT code divides it among the atoms, and another division would give other shares.", "zero_of_the_shifts": "The blank only adds HfO₂ to HfO₂, which should shift nothing, yet its vacuum step lies 0.26 ± 0.05 V from that of the stack with no layer, for an unknown cause. So the zero of these shifts is unsure by about that much, and those from the blank were mostly more negative than the measured ones.", "threshold_shift_of_all_cells_V": {"mean": -0.69, "standard_error": 0.088, "cells": 128, "mean_from_the_stack_with_no_layer": -0.425}, "r2SCAN": {"vacuum_step_hafnia_less_silica_eV": -2.348, "slab_gap_eV": 3.573, "highest_filled_state_shares": {"Si": 0.04, "O": 0.95, "Hf": 0.0, "Ca": 0.02, "P": 0.0}, "lowest_empty_state_shares": {"Si": 0.0, "O": 0.4, "Hf": 0.6, "Ca": 0.0, "P": 0.0}, "threshold_shift_V": 0.654, "largest_force_left_eV_per_angstrom": 0.117, "dopants": {"Ca": {"effective_coordination_number": 5.08, "oxygen_bond_angstrom": 2.375, "share_of_its_oxygens_on_Si": 0.58, "share_of_its_oxygens_on_Hf": 0.5}, "P": {"effective_coordination_number": 3.88, "oxygen_bond_angstrom": 1.538, "share_of_its_oxygens_on_Si": 0.12, "share_of_its_oxygens_on_Hf": 0.62}}, "Si_O_Si_bridges": 41, "oxygens_on_one_Si": 14, "O_O_bonds": 0}, "structure_from_the_learned_potentials": {"cell_angstrom": [10.5, 10.5, 29.0], "elements": "Si O O O O O Si O O O O O Si Si O Si O O O Si O O O Si O Si Si Si O O Si Si O Si Si Si O O O Si Si O Si O O Si O O O O O Si O Si O O O O Si O Si O Si O O O O O O O O O O O O O O O Hf Hf O O O O O Hf Hf Hf Hf O O O O O O O Hf O Hf Hf O Hf O Hf Hf O O O O O Hf O O O O O O Hf O O O Hf O O Hf Hf O Hf O O Hf O Hf Hf O Hf O O O O O O Hf Hf Ca O Ca Ca O O O O P P Ca O O Ca O O O Ca O", "tags": "1101111100111111100001001000011101100010000010000010101010100010111001111112221212212121112122112122222122211121121221121211111222122122111222111111111111111111111", "positions_angstrom": [[0.942, 1.649, 11.138], [2.252, 6.315, 14.109], [5.498, 1.942, 7.727], [7.591, 7.397, 11.65], [1.476, 0.161, 11.383], [2.852, 5.996, 10.498], [2.648, 7.073, 9.283], [2.517, 3.57, 14.317], [8.62, 5.064, 6.628], [3.021, 6.167, 7.934], [5.61, 6.168, 10.364], [7.33, 7.096, 14.428], [6.98, 7.021, 10.197], [4.308, 5.604, 11.086], [4.664, 7.212, 14.89], [6.138, 7.257, 15.58], [9.491, 8.112, 13.451], [2.45, 4.68, 5.725], [6.457, 4.384, 7.956], [3.416, 8.642, 6.189], [3.221, 0.674, 7.367], [7.985, 6.078, 9.274], [1.993, 8.897, 6.984], [6.089, 3.212, 6.905], [6.312, 6.166, 16.775], [8.752, 9.887, 7.25], [2.376, 6.126, 6.419], [6.188, 8.374, 7.739], [5.011, 3.895, 5.902], [4.075, 1.518, 9.861], [3.621, 7.104, 13.633], [3.52, 2.688, 10.889], [9.232, 0.253, 5.95], [7.892, 8.104, 13.127], [1.874, 5.014, 14.977], [0.744, 7.982, 7.511], [3.233, 3.182, 7.72], [9.786, 8.64, 7.422], [1.076, 7.523, 9.037], [7.53, 5.58, 7.744], [8.826, 3.444, 6.529], [0.48, 1.343, 7.568], [0.002, 1.269, 6.008], [3.533, 9.895, 5.158], [3.106, 8.481, 12.998], [3.462, 3.5, 6.121], [7.404, 2.807, 6.057], [4.726, 8.61, 7.122], [8.807, 0.345, 8.569], [3.287, 2.171, 5.214], [7.116, 9.486, 13.275], [3.953, 1.818, 8.269], [0.857, 2.277, 12.695], [2.821, 0.724, 5.761], [1.971, 2.753, 10.453], [9.991, 2.781, 5.601], [4.363, 6.042, 12.636], [9.069, 2.975, 8.071], [10.302, 10.042, 16.249], [6.768, 6.92, 7.321], [9.789, 1.638, 8.628], [0.836, 6.633, 6.581], [2.301, 2.23, 13.427], [7.237, 9.408, 7.076], [3.556, 2.068, 12.392], [10.146, 1.812, 10.195], [0.309, 4.874, 15.165], [3.229, 7.18, 5.508], [1.272, 0.677, 5.247], [10.383, 0.711, 15.18], [4.41, 3.988, 10.87], [6.479, 8.37, 9.363], [8.814, 3.545, 18.31], [8.821, 5.385, 20.064], [8.859, 1.881, 20.226], [10.01, 5.334, 23.793], [1.953, 5.34, 23.832], [7.521, 3.592, 22.024], [2.359, 1.836, 18.541], [0.805, 0.084, 23.413], [6.345, 8.682, 16.352], [10.048, 3.584, 21.835], [1.954, 8.834, 23.832], [2.47, 0.805, 14.246], [4.755, 5.346, 23.774], [10.228, 10.45, 19.724], [3.386, 8.839, 22.297], [10.241, 3.572, 19.739], [2.238, 5.341, 18.362], [3.077, 9.682, 16.046], [4.756, 1.845, 23.775], [3.77, 8.824, 20.281], [10.047, 7.086, 21.836], [4.796, 7.091, 21.815], [0.858, 1.705, 19.866], [6.065, 5.362, 19.433], [8.638, 5.342, 22.32], [3.392, 7.192, 18.185], [8.638, 1.842, 22.319], [0.806, 7.087, 23.414], [7.524, 7.094, 22.024], [6.046, 0.094, 23.407], [4.755, 8.843, 23.771], [1.981, 8.702, 17.685], [0.807, 3.586, 23.414], [2.267, 0.086, 22.014], [4.795, 3.589, 21.819], [2.646, 1.713, 16.477], [6.131, 2.052, 19.864], [3.569, 5.337, 20.127], [6.048, 3.593, 23.407], [8.252, 4.514, 16.076], [6.107, 8.549, 19.358], [7.195, 5.344, 23.837], [3.647, 1.838, 20.166], [2.27, 3.589, 22.017], [10.011, 8.842, 23.791], [7.55, 9.027, 17.986], [8.619, 7.099, 18.042], [1.957, 1.835, 23.832], [4.724, 1.037, 15.366], [6.048, 7.094, 23.404], [6.253, 0.256, 18.092], [0.856, 5.325, 19.899], [4.738, 7.137, 19.698], [7.63, 5.322, 18.15], [0.929, 8.788, 19.502], [3.387, 1.838, 22.3], [7.198, 1.845, 23.842], [7.52, 0.095, 22.025], [4.941, 3.654, 19.768], [7.195, 8.845, 23.838], [3.386, 5.341, 22.299], [4.865, 10.485, 19.634], [2.267, 7.089, 22.012], [8.638, 8.844, 22.318], [8.925, 8.779, 20.137], [8.717, 0.169, 18.43], [1.048, 3.505, 18.068], [4.794, 0.092, 21.818], [10.015, 1.836, 23.788], [10.046, 0.082, 21.833], [10.134, 7.056, 19.606], [7.598, 1.821, 18.56], [9.614, 6.922, 15.433], [6.279, 3.378, 14.869], [0.909, 9.397, 13.418], [4.308, 3.45, 16.02], [3.229, 10.462, 18.473], [7.955, 2.007, 16.231], [0.876, 6.838, 17.87], [8.809, 9.383, 16.322], [3.3, 0.596, 15.603], [7.222, 3.375, 16.02], [6.868, 0.093, 15.096], [0.722, 8.688, 15.954], [0.63, 0.034, 17.661], [3.595, 9.749, 11.167], [6.4, 3.457, 17.414], [3.521, 8.344, 9.614], [2.713, 5.071, 16.355], [10.221, 2.891, 16.104], [3.642, 3.519, 18.261]]}, "structure_after_r2SCAN": {"cell_angstrom": [10.5, 10.5, 29.0], "elements": "Si O O O O O Si O O O O O Si Si O Si O O O Si O O O Si O Si Si Si O O Si Si O Si Si Si O O O Si Si O Si O O Si O O O O O Si O Si O O O O Si O Si O Si O O O O O O O O O O O O O O O Hf Hf O O O O O Hf Hf Hf Hf O O O O O O O Hf O Hf Hf O Hf O Hf Hf O O O O O Hf O O O O O O Hf O O O Hf O O Hf Hf O Hf O O Hf O Hf Hf O Hf O O O O O O Hf Hf Ca O Ca Ca O O O O P P Ca O O Ca O O O Ca O", "tags": "1101111100111111100001001000011101100010000010000010101010100010111001111112221212212121112122112122222122211121121221121211111222122122111222111111111111111111111", "positions_angstrom": [[0.88, 1.609, 11.103], [2.08, 6.212, 13.968], [5.498, 1.942, 7.727], [7.491, 7.289, 11.642], [1.43, 0.124, 11.326], [2.787, 5.922, 10.468], [2.626, 7.04, 9.284], [2.266, 3.479, 14.306], [8.62, 5.064, 6.628], [3.021, 6.167, 7.934], [5.538, 6.118, 10.296], [7.116, 7.042, 14.39], [6.914, 6.97, 10.17], [4.252, 5.553, 11.045], [4.427, 7.18, 14.83], [5.895, 7.219, 15.503], [9.287, 8.1, 13.465], [2.45, 4.68, 5.725], [6.457, 4.384, 7.956], [3.416, 8.642, 6.189], [3.221, 0.674, 7.367], [7.966, 6.057, 9.279], [1.993, 8.897, 6.984], [6.089, 3.212, 6.905], [6.014, 6.141, 16.718], [8.752, 9.887, 7.25], [2.376, 6.126, 6.419], [6.188, 8.374, 7.739], [5.011, 3.895, 5.902], [4.04, 1.506, 9.867], [3.446, 7.036, 13.539], [3.46, 2.646, 10.91], [9.232, 0.253, 5.95], [7.702, 8.035, 13.094], [1.625, 4.96, 14.872], [0.744, 7.982, 7.511], [3.233, 3.182, 7.72], [9.786, 8.64, 7.422], [1.067, 7.517, 9.037], [7.53, 5.58, 7.744], [8.826, 3.444, 6.529], [0.48, 1.343, 7.568], [0.002, 1.269, 6.008], [3.533, 9.895, 5.158], [2.937, 8.41, 12.9], [3.462, 3.5, 6.121], [7.404, 2.807, 6.057], [4.726, 8.61, 7.122], [8.807, 0.345, 8.569], [3.287, 2.171, 5.214], [6.87, 9.389, 13.178], [3.953, 1.818, 8.269], [0.709, 2.197, 12.648], [2.821, 0.724, 5.761], [1.92, 2.726, 10.458], [9.991, 2.781, 5.601], [4.288, 6.018, 12.587], [9.069, 2.975, 8.071], [10.05, 10.037, 16.157], [6.768, 6.92, 7.321], [9.789, 1.638, 8.628], [0.836, 6.633, 6.581], [2.13, 2.134, 13.403], [7.237, 9.408, 7.076], [3.433, 2.025, 12.419], [10.087, 1.802, 10.195], [0.055, 4.874, 15.06], [3.229, 7.18, 5.508], [1.272, 0.677, 5.247], [10.086, 0.739, 15.128], [4.372, 3.932, 10.905], [6.455, 8.348, 9.366], [8.468, 3.476, 18.234], [8.467, 5.318, 19.985], [8.502, 1.806, 20.139], [9.644, 5.248, 23.7], [1.587, 5.254, 23.74], [7.155, 3.506, 21.932], [2.005, 1.752, 18.447], [0.439, -0.002, 23.32], [6.108, 8.652, 16.254], [9.681, 3.497, 21.743], [1.588, 8.747, 23.74], [2.257, 0.684, 14.194], [4.388, 5.26, 23.681], [9.888, 10.392, 19.638], [3.019, 8.752, 22.205], [9.895, 3.493, 19.645], [1.89, 5.276, 18.261], [2.899, 9.574, 16.011], [4.39, 1.759, 23.683], [3.418, 8.728, 20.193], [9.681, 7.0, 21.744], [4.43, 7.004, 21.723], [0.513, 1.637, 19.8], [5.708, 5.279, 19.344], [8.272, 5.255, 22.228], [3.058, 7.11, 18.103], [8.271, 1.755, 22.227], [0.439, 7.0, 23.322], [7.157, 7.007, 21.932], [5.68, 0.008, 23.315], [4.389, 8.757, 23.679], [1.697, 8.646, 17.61], [0.44, 3.499, 23.322], [1.901, -0.0, 21.922], [4.429, 3.503, 21.727], [2.448, 1.589, 16.415], [5.786, 2.008, 19.778], [3.206, 5.262, 20.037], [5.681, 3.506, 23.314], [7.938, 4.46, 16.011], [5.762, 8.461, 19.255], [6.829, 5.257, 23.744], [3.289, 1.756, 20.075], [1.903, 3.503, 21.925], [9.644, 8.756, 23.699], [7.249, 8.971, 17.913], [8.302, 7.029, 17.964], [1.59, 1.749, 23.739], [4.517, 0.941, 15.268], [5.681, 7.007, 23.312], [5.924, 0.176, 18.046], [0.498, 5.256, 19.794], [4.404, 7.052, 19.606], [7.289, 5.263, 18.077], [0.574, 8.721, 19.404], [3.02, 1.752, 22.208], [6.831, 1.759, 23.75], [7.153, 0.009, 21.933], [4.575, 3.58, 19.682], [6.828, 8.758, 23.745], [3.019, 5.254, 22.207], [4.517, 10.386, 19.553], [1.9, 7.002, 21.92], [8.271, 8.758, 22.226], [8.574, 8.711, 20.044], [8.392, 0.126, 18.339], [0.698, 3.421, 17.969], [4.428, 0.005, 21.726], [9.648, 1.749, 23.696], [9.679, -0.004, 21.74], [9.795, 6.992, 19.508], [7.244, 1.759, 18.473], [9.392, 6.924, 15.44], [5.948, 3.392, 14.783], [0.762, 9.274, 13.277], [4.007, 3.38, 15.976], [2.884, 10.369, 18.422], [7.607, 1.969, 16.128], [0.534, 6.784, 17.759], [8.582, 9.324, 16.28], [3.106, 0.481, 15.539], [6.89, 3.342, 15.927], [6.677, 0.033, 14.969], [0.505, 8.708, 15.851], [0.341, 0.015, 17.595], [3.573, 9.738, 11.151], [6.06, 3.41, 17.319], [3.512, 8.286, 9.663], [2.419, 5.032, 16.278], [9.878, 2.897, 15.965], [3.283, 3.44, 18.176]]}, "run_times": ["melt and quench of 2 cells with the learned potential PET-MAD, 64 runs (163 atoms): 2,156 to 5,299 s each on 4 vCPUs (AMD EPYC, Intel Xeon).", "r²SCAN relaxation, 128 runs (163 atoms): 114 to 1,486 s each on 16 vCPUs (AMD EPYC, Intel Xeon).", "HSE06 single point, 4 runs (163 atoms): 415 to 686 s each on 16 vCPUs (AMD EPYC, Intel Xeon)."]}